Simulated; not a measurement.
{"formula": "Ba2LaPuO6", "space_group": "P2_1/c", "property": "orbital make-up of the electronic states", "method": {"name": "r²SCAN+U (U = 1 eV on Pu), with Löwdin's projections of the states", "program": "dft", "known_error": "We haven't tested it with a U on an f shell, and without a U another choice of orbitals often changes a share by 10 to 60% of itself, and typically moves a centre by 0.1 eV, or by 0.3 for an early metal's d and 0.7 for a metal's p."}, "notes": ["The DFT code projects the states on free atoms' orbitals, made orthogonal by Löwdin's method, and our own script averages over energy, so counts and shares are approximate.", "A shell's centre is the mean energy of the middle 80% of its filled states, over all its element's atoms, and its marks are the means around their 10% and 90% points. Its count includes its share of the bonds, so a formally empty shell has one too.", "What a shell has below the lowest energy that is counted, as in the 2s bands of N, O and F, is left out, so its count can be short.", "Energies are from the valence-band top, and states are counted down to −12 eV, or −17 for Ba 5p. A shell may have gaps between its marks, so its centre is a mean and needn't be a level. Weight in a distant band can pull a mark far out, and the centre too.", "The U lowers the filled states of the shell that it acts on and raises the empty ones, so these figures depend on its size.", "In reality the 5f states of Pu are much changed by spin–orbit coupling and by correlation, which are left out, so their figures are only a rough guide.", "The shares of the highest filled and the lowest empty state are means over any states that are degenerate with them. Those within 0.3 eV can differ, since a flatter band nearby can outweigh that state.", "The rest of the states lies in shells that aren't named, such as most elements' outer s, or in no orbital, as between the atoms. Most metals' empty p shells aren't projected on, so their neighbours' counts and shares take in part of that weight.", "The empty d shell of Ba is projected on for the shares, and not for the counts.", "The d shells of Ba, La and Pu are wide enough to take in part of the neighbours' states, so their weight in the filled states can be too high.", "The f shell of La is empty in the free atom, so its count is mixed in from other states, and its weight in the filled states depends much on the projection.", "These states are calculated without spin–orbit coupling, which would split Ba 5p.", "The remaining notes are on the crystal's structure and ground state.", "r²SCAN+U can choose the wrong magnetic order, or give one to a crystal that really has none."], "caution": "The crystal's structure or ground state is in some doubt; see the notes after the results.", "values": {"filled_shells": {"Ba 5p": {"electrons_per_atom": 5.9, "centre_eV": -11.15, "lower_mark_eV": -11.3, "upper_mark_eV": -10.5}, "La 5d": {"electrons_per_atom": 1.3, "centre_eV": -2.46, "lower_mark_eV": -4.9, "upper_mark_eV": -1.1}, "La 4f": {"electrons_per_atom": 0.3, "centre_eV": -1.52, "lower_mark_eV": -2.7, "upper_mark_eV": -0.6}, "Pu 6d": {"electrons_per_atom": 1.7, "centre_eV": -2.83, "lower_mark_eV": -5.4, "upper_mark_eV": -2.3}, "Pu 5f": {"electrons_per_atom": 4.6, "centre_eV": -1.4, "lower_mark_eV": -2.6, "upper_mark_eV": -0.1}, "O 2p": {"electrons_per_atom": 4.9, "centre_eV": -1.86, "lower_mark_eV": -3.1, "upper_mark_eV": -0.7}}, "shares_within_0.3_eV_of_the_valence_band_top_percent": {"Pu 5f": 51, "O 2p": 41, "Ba 5d": 3, "La 5d": 1, "La 4f": 1, "the rest": 3}, "shares_within_0.3_eV_of_the_conduction_band_bottom_percent": {"Pu 5f": 98, "O 2p": 1, "the rest": 1}, "shares_of_the_highest_filled_state_percent": {"O 2p": 49, "Pu 5f": 46, "Ba 5d": 1, "La 4f": 1, "the rest": 3}, "shares_of_the_lowest_empty_state_percent": {"Pu 5f": 98, "O 2p": 1, "Ba 5d": 1, "the rest": 1}}, "structure": {"cell": {"a": 6.273, "b": 6.278, "c": 10.819, "beta": 125.14}, "sites": [["Ba", "4e", 0.2584, 0.0263, 0.7502], ["La", "2a", 0, 0, 0], ["Pu", "2d", 0.5, 0, 0.5], ["O", "4e", 0.1811, 0.0218, 0.2651], ["O", "4e", 0.2778, 0.7055, 0.0439], ["O", "4e", 0.3442, 0.231, 0.0473]], "relaxed_in": "r²SCAN+U (U = 1 eV on Pu)", "starting_structure": "a calculated one from the Alexandria database"}, "ground_state": {"method": "r²SCAN+U", "program": "dft", "energy_above_hull_meV_per_atom": 0, "magnetic_order": "antiferromagnetic"}, "notes_on_the_results": {"notes": ["The highest energy at which Ba 5p holds most of the states is −10.93 eV, and the next band begins 7.35 eV above that.", "The remaining notes are on the crystal's structure and ground state.", "The ground state's moments on plutonium are the spins alone, without the orbital moments that spin–orbit coupling brings. The real moments on plutonium, and their order, may be quite different, or they may vanish.", "The electrons with a U may settle in several states, and this is the lowest that a search found in this cell."]}, "run_times": {"this_property": ["r²SCAN+U single point with density of states, 2 runs (40 atoms, 36 k-points, 324-point k-mesh for the density of states, spin-polarised): 9.2 to 15 min each on 16 vCPUs (Intel Xeon).", "Of these, the runs added for the analysis of the shells (methods run: r²SCAN+U) used 4.0 vCPU-hours.", "Of these, the runs added for the analysis of the band edges (methods run: r²SCAN+U) used 2.4 vCPU-hours.", "A calculation may also rest on runs that weren't added for it."]}}